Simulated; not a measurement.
{"formula": "YbMg2", "space_group": "P6_3/mmc", "property": "Bader charges", "method": {"name": "r²SCAN, with Bader's analysis of the density", "program": "our DFT code", "known_error": "In our tests on over 100 crystals, our DFT code's and VASP's mean charges of an element differed by 0.01 e in the median, and by about 0.3 e at most, in perchlorates, where our DFT code's match a calculation with all the electrons."}, "notes": ["Sites are numbered by element in the order of the structure's list, and are given only where an element's atoms differ by 0.05 e or more.", "A Bader charge is not an oxidation state: in a salt it's usually smaller, and in an alloy it also counts how the atoms share the space.", "Our own script averages the atoms' charges, and gives any maximum of the density on a bond between two like atoms of a non-metal or metalloid to those atoms.", "Electrons between the atoms, as in an electride, count as an atom's unless the density has a maximum there.", "The values leave out spin–orbit coupling.", "The remaining notes are on the crystal's structure and ground state.", "r²SCAN binds trivalent Yb too weakly, by about 0.6 eV for each Yb atom beyond its usual error, and divalent YbCl₂ by 0.4, in our tests against measurement. It also puts Yb's filled 4f levels too high, which narrows the gap of a compound of divalent Yb or closes it."], "caution": "The crystal's structure or ground state is in some doubt; see the notes after the results.", "values": {"mean_charges_e": {"Yb": 0.97, "Mg": -0.49}, "charges_of_unlike_sites_e": {"Mg1": -1.35, "Mg2": -0.2}, "mean_basin_volumes_Å3": {"Yb": 24.0, "Mg": 28.2}}, "structure": {"cell": {"a": 6.123, "c": 9.913}, "sites": [["Yb", "4f", "1/3", "2/3", 0.0617], ["Mg", "2a", 0, 0, 0], ["Mg", "6h", 0.8308, 0.6616, 0.25]], "relaxed_in": "r²SCAN", "starting_structure": "a measured one from the Crystallography Open Database"}, "ground_state": {"method": "r²SCAN", "program": "our DFT code", "energy_above_hull_meV_per_atom": 0, "magnetic_order": "none"}, "notes_on_the_results": {"notes": ["The remaining notes are on the crystal's structure and ground state.", "Its volume ends 5% smaller than in the measured structure from which it began, which is beyond the usual error.", "Spin–orbit coupling takes the ground state's density of states at the Fermi level from 0.93 to 1.98 per eV per atom. So large a change may come from a sharp peak, and is then unreliable."]}, "run_times": {"this_property": ["Our DFT code, r²SCAN single point with Bader charges (12 atoms, 320 k-points): 39 s on 4 vCPUs (AMD EPYC)."]}}